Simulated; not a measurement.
{"property": "cleavage", "host": "NiAl", "host_structure": "B2", "plane": "(2 1 1)", "series": ["The cleavage of B2 NiAl", "The cleavage of B2 crystals on (2 1 1)"], "definition": "The work of separation is the energy to part the crystal at a cut, per unit area, and so is the sum of the two new faces' energies. The rigid one moves the two sides apart with no atom relaxed, and the traction is its slope with the opening. The cut is the one with the lowest relaxed work that was found in the plane's own cell, and the lowest work also counts any wider cell that was searched. Griffith's toughness is the stress intensity at which a sharp mode-I crack on this plane releases the lowest work, by anisotropic elasticity in plane strain. It is given as a range over the directions of the crack's front. It leaves out lattice trapping and plastic flow, so a ductile metal's real toughness is far higher. The z axis is the plane's normal, so a slab's upper face is (2 1 1).", "method": "r²SCAN in VASP 6.6.1 (a patched build), on 28 atoms that are 16.3 Å thick, in a cell of 4.05 × 4.95 Å, with about 12.5 Å of vacuum once they're apart. The learned potential PET-MAD ranked 2 cuts of the plane's own cell, and searched the lowest for other forms, in 90 relaxations from shakes and bursts of heat. It searched 3 doubled cells likewise, for reconstructions and stepped cuts, in 972 more. r²SCAN then relaxed the starts that are listed, and every value and structure here is DFT's. No atom was added or removed, and a reconstruction of a longer period would be missed. Proposed forms in which a layer peels off were left out, since in a metastable crystal they begin another phase. So were clean faces on which the search's heat or hard shakes had put an atom on another element's site, or sunk one metal below another, which takes diffusion. The slab's middle, with 8 of its atoms, was held as in the crystal. The rest was relaxed on 36 k-points, and the energy is on 100 k-points, with Methfessel–Paxton smearing of 0.2 eV and, where its faces differ, a dipole correction. A relaxation had that only if the slab has a gap and its two vacuum levels differ by over 1 eV. The closed cell has the same points in the plane, and its cut was opened by lengthening its third vector, with fewer points along that as it opens, which can move the curve's tail by up to 3% of the work. All values are from plane waves to 600 eV and the PAW datasets Ni_sv_GW and Al. Stresses were corrected for the basis's Pulay stress. Moments, parallel on each face, were tried on any d elements among the atoms that lose bonds. A magnetic state is given if it's over 4 meV lower, so where moments are just setting in, a traction can be too high by a few per cent of the peak. PBEsol, RPBE and r²SCAN+rVV10 repeated the key energies, and the traction at r²SCAN's peak, as single points on its structures, strained to their own lattices, but for r²SCAN+rVV10, which is on r²SCAN's. The other functionals had the starting moments of r²SCAN's magnetic states, and tried no others. Bader's charges are from critic2. Neighbours are listed out to 3.02 Å, or to 1.22 times the nearest one's distance if that is more, and gaps are those on the k-mesh. There is no spin–orbit coupling, zero-point motion or temperature.", "known_errors": "The main method missed its check against published measurements, most of them taken from abstracts or at second hand: Griffith's toughness was off by 64% (1.3 MPa√m) at the median of 12 measured planes of metallic crystals, and too low in 9, as plastic flow adds to the real one, and the order was right in 60% of the pairs whose measurements differ by over 30%. The plane of lowest toughness was one that is seen to cleave most readily in 36 of 47 crystals. In a sample of planes, a finer k-mesh or a thicker slab moved the work by under 1%, but by 3% where a face reconstructs deeply. Single points in a second code, our DFT code, on the same structures gave most works within 2%, and all within about 4%. With dispersion a slab still attracts its images: twice the vacuum raised such functionals' works by up to 0.013 J/m², which is 3% of a layered crystal's. A harder search of the wider cells was then added wherever a wider form competes, except in metallic elements, but such a plane may have a still lower one. The traction is that of the cut of the lowest rigid work, and on the learned potential another cut's peak is over 10% lower in 4% of planes.", "rigid_work_of_separation_J_per_m2": {"r2SCAN": 4.64, "PBEsol": 4.68, "RPBE": 3.74, "r2SCAN+rVV10": 5.14}, "relaxed_work_of_separation_J_per_m2": {"r2SCAN": 4.36, "PBEsol": 4.4, "RPBE": 3.52, "r2SCAN+rVV10": 4.85}, "relaxed_work_of_separation_in_a_wider_cell_J_per_m2": {"r2SCAN": 4.16, "PBEsol": 4.22, "RPBE": 3.36, "r2SCAN+rVV10": 4.66}, "agreement_on_the_lowest_work": "The methods span 1.3 J/m², or 32% of their mean size.", "peak_traction_GPa": {"r2SCAN": 28.9, "PBEsol": 27.6, "RPBE": 23.3, "r2SCAN+rVV10": 29.9}, "agreement_on_the_traction": "The methods span 6.6 GPa, or 24% of their mean size.", "opening_at_the_peak_r2SCAN_ang": 0.6, "Griffith_toughness_r2SCAN_MPa_sqrt_m": [0.97, 1.03], "stiffness_along_the_normal_r2SCAN_GPa": 324, "cut": {"bonds_broken_in_the_cell": "8 Ni–Al of 2.48 Å, 4 Ni–Ni of 2.86 Å, 4 Al–Al of 2.86 Å", "outermost_atoms": "1 Ni + 1 Al on both faces", "gap_between_its_atomic_planes_ang": 1.17, "bonds_broken_per_nm2": 79.8, "rigid_work_per_broken_bond_r2SCAN_eV": 0.36}, "perfect_crystal_r2SCAN": {"space_group": "Pm-3m (221)", "conventional_cell_to_which_the_indices_refer": {"a_ang": 2.86}, "atoms": [{"element": "Ni", "neighbours_ang": "8 Al at 2.477, 6 Ni at 2.860", "bader_charge_e": -1.86}, {"element": "Al", "neighbours_ang": "8 Ni at 2.477, 6 Al at 2.860", "bader_charge_e": 1.86}]}, "rigid_opening_r2SCAN": {"columns": ["opening_ang", "energy_J_per_m2", "traction_GPa"], "rows": ["0 | 0.0 | 0.03", "0.15 | 0.125 | 15.3", "0.3 | 0.424 | 24.4", "0.45 | 0.816 | 28.0", "0.6 | 1.242 | 28.9", "0.8 | 1.81 | 27.6", "1.05 | 2.453 | 23.4", "1.4 | 3.153 | 17.4", "1.9 | 3.819 | 10.2", "2.6 | 4.3 | 4.59", "3.6 | 4.554 | 1.24", "apart | 4.643 | –"]}, "starts_on_the_coarser_mesh_r2SCAN": [{"start": "the rigid cut", "work_J_per_m2": 4.36, "ended": "as the one given"}, {"start": "the rigid cut", "cut": {"bonds_broken_in_the_cell": "10 Ni–Al of 2.48 Å, 4 Ni–Ni of 2.86 Å, 4 Al–Al of 2.86 Å", "outermost_atoms": "1 Al on the upper face and 1 Ni on the lower", "shape": "it shares one atomic plane's atoms between the sides"}, "work_J_per_m2": 5.22}, {"start": "a shake of the best", "work_J_per_m2": 4.36}, {"start": "the potential's lowest", "cells": 2, "cut": "another, which is stepped", "work_J_per_m2": 4.16, "ended": "as the one given"}], "relaxed_slab_r2SCAN": {"work_function_eV": 4.46, "outermost_atoms_of_either_face": [{"element": "Al", "depth_ang": 0.0, "moved_outwards_ang": -0.05, "moved_sideways_ang": 0.08, "neighbours_ang": "2 Ni at 2.433, 2 Ni at 2.459, 1 Ni at 2.532, 2 Al at 2.775, 1 Al at 2.869", "bader_charge_e": 1.32}, {"element": "Ni", "depth_ang": 0.14, "moved_outwards_ang": -0.19, "moved_sideways_ang": 0.13, "neighbours_ang": "1 Al at 2.315, 2 Al at 2.376, 1 Al at 2.430, 1 Al at 2.532, 2 Ni at 2.719, 1 Ni at 2.766", "bader_charge_e": -1.7}, {"element": "Al", "depth_ang": 0.99, "moved_outwards_ang": 0.13, "moved_sideways_ang": 0.05, "neighbours_ang": "2 Ni at 2.376, 1 Ni at 2.460, 1 Ni at 2.498, 2 Ni at 2.543, 1 Ni at 2.564, 2 Al at 2.775, 2 Al at 2.938, 1 Al at 2.960", "bader_charge_e": 1.74}, {"element": "Ni", "depth_ang": 1.09, "moved_outwards_ang": 0.03, "moved_sideways_ang": 0.03, "neighbours_ang": "3 Al at 2.459, 1 Al at 2.476, 3 Al at 2.501, 2 Ni at 2.719, 3 Ni at 2.890", "bader_charge_e": -1.64}, {"element": "Ni", "depth_ang": 2.3, "moved_outwards_ang": -0.01, "moved_sideways_ang": 0.06, "neighbours_ang": "1 Al at 2.435, 1 Al at 2.456, 4 Al at 2.475, 2 Al at 2.543, 1 Ni at 2.766, 2 Ni at 2.818, 1 Ni at 2.877, 2 Ni at 2.893", "bader_charge_e": -1.67}], "structure": {"cell_ang": [[4.045, 0.0, 0.0], [0.0, 4.954, 0.0], [0.0, 0.0, 27.7]], "atoms_ang": ["Ni 2.023 -1.784 6.438", "Al -2.023 0.744 6.298", "Ni 4.045 -3.334 7.388", "Al 0.000 -0.875 7.292", "Ni 6.068 -5.010 8.598", "Al 2.023 -2.535 8.628", "Ni 8.091 -6.609 9.735", "Al 4.045 -4.146 9.727", "Ni 10.113 -8.289 10.937", "Al 6.068 -5.802 10.923", "Ni 12.136 -9.909 12.089", "Al 8.091 -7.432 12.089", "Ni 14.158 -11.560 13.257", "Al 10.113 -9.083 13.257", "Ni 16.181 -13.212 14.424", "Al 12.136 -10.735 14.424", "Ni 18.204 -14.863 15.592", "Al 14.158 -12.386 15.592", "Ni 20.226 -16.483 16.744", "Al 16.181 -14.015 16.758", "Ni 22.249 -18.163 17.946", "Al 18.204 -15.672 17.954", "Ni 24.272 -19.762 19.083", "Al 20.226 -17.283 19.053", "Ni 26.294 -21.438 20.293", "Al 22.249 -18.943 20.389", "Ni 28.317 -22.988 21.243", "Al 24.272 -20.562 21.383"]}}, "slab_in_the_wider_cell_r2SCAN": {"cell": "4.95 × 8.09 Å", "sort": "a stepped cut, which shares the atoms otherwise between the sides", "work_function_eV": 4.7, "outermost_atoms_of_either_face": [{"element": "Al", "depth_ang": 0.0, "neighbours_ang": "3 Ni at 2.443, 1 Ni at 2.480, 1 Ni at 2.523, 2 Al at 2.791, 1 Al at 2.886", "bader_charge_e": 1.32}, {"element": "Ni", "depth_ang": 0.18, "neighbours_ang": "1 Al at 2.302, 2 Al at 2.393, 1 Al at 2.445, 1 Al at 2.523, 2 Ni at 2.694, 1 Ni at 2.747", "bader_charge_e": -1.66}, {"element": "Al", "depth_ang": 1.0, "neighbours_ang": "1 Ni at 2.393, 3 Ni at 2.486, 1 Ni at 2.541, 1 Ni at 2.573, 1 Al at 2.791, 1 Al at 2.805, 1 Al at 2.929, 1 Al at 2.976", "bader_charge_e": 1.51}, {"element": "Ni", "depth_ang": 1.2, "neighbours_ang": "1 Al at 2.376, 1 Al at 2.399, 2 Al at 2.440, 2 Al at 2.487, 1 Ni at 2.694, 1 Ni at 2.780, 1 Ni at 2.818, 1 Ni at 2.830", "bader_charge_e": -1.72}, {"element": "Al", "depth_ang": 2.1, "neighbours_ang": "3 Ni at 2.441, 1 Ni at 2.511, 2 Ni at 2.524, 1 Ni at 2.593, 2 Al at 2.805, 2 Al at 2.923, 1 Al at 2.970", "bader_charge_e": 1.65}], "structure": {"cell_ang": [[0.0, 4.954, 0.0], [-8.091, 0.0, 0.0], [0.0, 0.0, 28.8]], "atoms_ang": ["Ni 2.022 -1.730 6.506", "Al -0.031 -0.816 7.328", "Ni 8.170 -3.296 7.521", "Al 2.022 0.787 6.325", "Ni 3.965 -3.296 7.521", "Al 2.022 -2.495 8.677", "Ni 10.113 -4.986 8.666", "Al 4.076 -0.816 7.328", "Ni 6.068 -4.901 8.528", "Al 4.061 -4.120 9.748", "Ni 12.168 -6.576 9.737", "Al 6.068 -2.456 8.426", "Ni 8.058 -6.576 9.737", "Al 6.068 -5.752 10.890", "Ni 14.158 -8.222 10.889", "Al 8.075 -4.120 9.748", "Ni 10.113 -8.291 10.957", "Al 8.084 -7.430 12.080", "Ni 16.176 -9.913 12.078", "Al 10.113 -5.802 10.940", "Ni 12.140 -9.913 12.078", "Al 10.113 -9.083 13.256", "Ni 18.203 -11.560 13.256", "Al 12.142 -7.430 12.080", "Ni 14.158 -11.560 13.256", "Al 12.136 -10.734 14.424", "Ni 20.226 -13.211 14.424", "Al 14.158 -9.083 13.256", "Ni 16.181 -13.211 14.424", "Al 14.158 -12.386 15.592", "Ni 22.249 -14.863 15.592", "Al 16.181 -10.734 14.424", "Ni 18.203 -14.863 15.592", "Al 16.175 -14.039 16.768", "Ni 24.267 -16.510 16.771", "Al 18.203 -12.386 15.592", "Ni 20.231 -16.510 16.771", "Al 18.203 -15.666 17.908", "Ni 26.294 -18.132 17.891", "Al 20.232 -14.039 16.768", "Ni 22.249 -18.200 17.959", "Al 20.242 -17.348 19.101", "Ni 28.349 -19.846 19.111", "Al 22.249 -15.716 17.958", "Ni 24.239 -19.846 19.111", "Al 22.249 -19.013 20.422", "Ni 30.339 -21.522 20.321", "Al 24.256 -17.348 19.101", "Ni 26.294 -21.436 20.182", "Al 24.241 -20.653 21.521", "Ni 32.442 -23.126 21.327", "Al 26.294 -18.973 20.171", "Ni 28.237 -23.126 21.327", "Al 26.294 -22.255 22.523", "Ni 34.385 -24.693 22.342", "Al 28.347 -20.653 21.521"]}}, "run_times": ["r²SCAN relaxation of the crystal, in VASP (2 atoms): 230 s on 16 vCPUs (AMD EPYC).", "a search of cuts and their faces on the learned potential PET-MAD, 2 runs (28 atoms): 226 to 295 s each on 16 vCPUs (AMD EPYC).", "r²SCAN relaxation of a slab, in VASP, 4 runs (28 to 56 atoms): 2,454 to 9,957 s each on 32 vCPUs (AMD EPYC).", "r²SCAN trial of moments, in VASP, 2 runs (28 to 56 atoms): 1,250 to 3,819 s each on 32 vCPUs (AMD EPYC).", "r²SCAN relaxation of a slab, from a shake, in VASP (28 atoms): 4,106 s on 32 vCPUs (AMD EPYC).", "r²SCAN single point of a slab, in VASP, 6 runs (28 to 56 atoms): 395 to 5,296 s each on 32 vCPUs (AMD EPYC, Intel Xeon).", "r²SCAN single point of the closed cell, in VASP (28 atoms): 996 s on 32 vCPUs (AMD EPYC).", "r²SCAN single point of a partly opened cut, in VASP, 10 runs (28 atoms): 1,408 to 2,065 s each on 32 vCPUs (AMD EPYC, Intel Xeon).", "PBEsol relaxation of the crystal, in VASP (2 atoms): 21 s on 16 vCPUs (AMD EPYC).", "PBEsol single point of the closed cell, in VASP (28 atoms): 645 s on 32 vCPUs (AMD EPYC).", "PBEsol single point of a slab, in VASP, 4 runs (28 to 56 atoms): 759 to 4,438 s each on 32 vCPUs (AMD EPYC).", "PBEsol single point of a partly opened cut, in VASP (28 atoms): 944 s on 32 vCPUs (AMD EPYC).", "RPBE relaxation of the crystal, in VASP (2 atoms): 35 s on 16 vCPUs (AMD EPYC).", "RPBE single point of the closed cell, in VASP (28 atoms): 910 s on 32 vCPUs (AMD EPYC).", "RPBE single point of a slab, in VASP, 4 runs (28 to 56 atoms): 719 to 3,404 s each on 32 vCPUs (AMD EPYC).", "RPBE single point of a partly opened cut, in VASP (28 atoms): 1,270 s on 32 vCPUs (AMD EPYC).", "r²SCAN+rVV10 single point of the closed cell, in VASP (28 atoms): 1,639 s on 32 vCPUs (AMD EPYC).", "r²SCAN+rVV10 single point of a slab, in VASP, 4 runs (28 to 56 atoms): 1,230 to 5,494 s each on 32 vCPUs (AMD EPYC, Intel Xeon).", "r²SCAN+rVV10 single point of a partly opened cut, in VASP (28 atoms): 1,296 s on 32 vCPUs (AMD EPYC).", "a search of faces in a wider cell on the learned potential PET-MAD, 6 runs (56 atoms): 444 to 1,021 s each on 16 vCPUs (AMD EPYC, Intel Xeon).", "r²SCAN phonons and stiffness of the unstrained crystal, in VASP (32 atoms): 2,996 s on 32 vCPUs (AMD EPYC)."]}